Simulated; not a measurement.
{"what": "Decomposition of CuF in the gas", "formula": "CuF", "about": "The first step by which one uncharged molecule falls into two, in the gas, which competes with atomic layer deposition. Routes of several steps, chains of radicals, reactions between molecules and those on surfaces weren't searched, and any of them can be far faster. The molecule is a precursor, a co-reactant or a possible by-product of a cycle that deposits a conductor, and may never have been made. Formulas show which atoms are joined, and no multiple bonds.", "method": {"program": "The DFT code, in Gaussian basis sets, with all electrons and scalar relativity (X2C), but for the values that are marked as in plane waves.", "search": "The learned potential OrbMol-v2 searched each species' shapes, conformers and spins. It also ranked the breaking of every bond outside a ring, and the usual eliminations, in which an atom or group moves through a ring of up to six to another that then leaves. It sought the saddles of up to six with low products. DFT followed the loss of each ligand from a metal, and what the potential found likeliest of the rest. Retro-ene steps, those that break two bonds of a ring, and most within one alkyl group weren't searched.", "structures": "The lowest few forms of each low spin, and the saddles, were relaxed in PBE0-D3(BJ), which also gave the harmonic vibrations. That used x2c-TZVPPall on C and H, and the energies' basis on other atoms.", "energies": "Single points on those structures, each with a search for lower electronic states, in x2c-TZVPPall (quadruple zeta from K on) with added diffuse functions, and with no counterpoise correction. Open shells are unrestricted, and so is a singlet where that lowers it. Each species has the spin that is lowest in ωB97M-V, which is the main method, and a saddle has the molecule's. ωB97M(2) is a double hybrid, which can fail badly for a partly filled d shell.", "CCSD(T)": "On restricted Hartree–Fock orbitals, in x2c-TZVPPall, plus MP2's change on going to x2c-QZVPPall with added diffuse functions. Hf to Hg instead have cc-pwCVTZ-PP and cc-pwCVQZ-PP, with core potentials. The valence is correlated, with any shells just under it. It isn't extrapolated to a complete basis.", "plane_waves": "Four functionals that are used on metals' surfaces are shown for comparison, and enter no rate. They are PAW single points on the same structures and spins, with 10 Å or more between periodic images, and cutoffs centred on 510 or 570 eV. RPBE has no dispersion, and optB88-vdW is close kin to rev-vdW-DF2, so their agreement shows little.", "thermal_terms": "An ideal gas of rigid rotors with unscaled harmonic vibrations, in one conformer. The entropy of modes under about 100 cm⁻¹ is damped by Grimme's formula. All the methods share these terms, and the spin–orbit shift.", "charges_and_bond_orders": "Intrinsic charges come from the DFT code's own form of intrinsic atomic orbitals, and bond orders are Wiberg–Mayer indices in similar orbitals.", "rates": "A channel with a saddle has transition-state theory's rate, with no tunnelling. One without is a rough ceiling, as no path was calculated: the equilibrium constant, times the rate at which its products would rejoin at every collision of hard spheres 5 Å across. That ceiling and kT/h cap every channel. A barrier to rejoining, a change of spin or the need to line up can make the real rate lower by powers of ten. Each is then slowed to 100 Pa of N2 by Lindemann and Hinshelwood's formula, with strong collisions and harmonic states. They're forward rates alone, and an error of 10 kJ/mol changes one 8-fold at 300 °C. The shared entropies' error can be tenfold too, and isn't in the spread."}, "check_against_measurements": "On 30 measured transition metals' bond enthalpies (nearly all to F, Cl or methyl, and none of them to Zr or Hf), ωB97M-V is off by a mean of 18 kJ/mol (4.8%), and passes the marks that were set beforehand. Against 5 measured rates of silanes' and aluminium alkyls' eliminations at high pressure, the rates were off by a mean factor of 18.1 in ωB97M-V, 19.8 in PBE0-D3(BJ) and 86.0 in r²SCAN-D4. As free-energy barriers, in ωB97M-V, 8 differences between them of over 0.2 eV (0.68 on average) were 29% off, and 100% had the right sign. So ωB97M-V missed our pass mark (tenfold, with differences under 50% off and 85% right in sign). No transition metal's rate was checked, nor the slowing at low pressure.", "searched": {"starts_of_the_molecule": 14, "channels_ranked_by_the_learned_potential": 1, "saddles_sought": 0, "saddles_that_it_found": 0}, "doubts": ["Some of these results are doubtful; see the notes after them."], "channels": [{"reaction": "CuF → Cu + F", "how": "a ligand leaves the metal", "products_less_the_molecule": {"enthalpy_at_298_K_kJ_per_mol": {"ωB97M-V": 414.4, "PBE0-D3(BJ)": 387.5, "r²SCAN-D4": 413.3, "ωB97M(2)": 409.7, "CCSD(T)": 408.7}, "agreement": "They agree on its sign, and span 27 kJ/mol, or 7% of ωB97M-V's.", "the_same_in_plane_waves": {"rev-vdW-DF2": 430.5, "r²SCAN+rVV10": 417.8, "optB88-vdW": 425.0, "RPBE": 400.8}, "spin–orbit_shift_within_those_kJ_per_mol (only degenerate radicals' and atoms' first-order lowering)": -1.7, "PBE0-D3(BJ)_entropy_at_298_K_and_1_bar_J_per_mol_K": 99}, "ceiling_on_the_forward_rate_at_300_°C": {"log10_per_s_in_100_Pa_of_N2": {"ωB97M-V": -30.6, "PBE0-D3(BJ)": -28.1, "r²SCAN-D4": -30.5, "ωB97M(2)": -30.1, "CCSD(T)": -30.0}, "in_ωB97M-V": {"at_high_pressure": {"log10_per_s": -22.6, "Arrhenius_energy_kJ_per_mol": 414, "log10_of_the_prefactor_per_s": 15.2}, "log10_of_the_share_of_10_Pa_of_this_reactant_that_this_step_alone_would_split_at_equilibrium": -14.3}}}], "these_channels_together": {"conditions": "10 Pa of the vapour in 100 Pa of N2. In ωB97M-V at 300 °C the fastest is CuF → Cu + F, which has only a ceiling. It's for single molecules, with no oligomer counted.", "fastest_of_them_at_300_°C": "the same in every method", "log10_of_the_ceiling_on_the_forward_rate_per_s": {"100 °C": {"ωB97M-V": -50.5, "PBE0-D3(BJ)": -46.8, "r²SCAN-D4": -50.4, "ωB97M(2)": -49.9, "CCSD(T)": -49.7}, "200 °C": {"ωB97M-V": -38.4, "PBE0-D3(BJ)": -35.5, "r²SCAN-D4": -38.3, "ωB97M(2)": -37.9, "CCSD(T)": -37.8}, "300 °C": {"ωB97M-V": -30.6, "PBE0-D3(BJ)": -28.1, "r²SCAN-D4": -30.5, "ωB97M(2)": -30.1, "CCSD(T)": -30.0}, "400 °C": {"ωB97M-V": -25.0, "PBE0-D3(BJ)": -22.9, "r²SCAN-D4": -24.9, "ωB97M(2)": -24.7, "CCSD(T)": -24.6}}, "spread_across_methods_in_powers_of_ten": {"100 °C": 3.8, "200 °C": 3.0, "300 °C": 2.5, "400 °C": 2.1}, "°C_at_which_the_ceiling_on_the_forward_rate_reaches_0.01_per_s": {"ωB97M-V": "over 800", "PBE0-D3(BJ)": "over 800", "r²SCAN-D4": "over 800", "ωB97M(2)": "over 800", "CCSD(T)": "over 800"}, "°C_at_which_CuF → Cu + F_alone_would_split_1%_of_10_Pa_of_its_reactant_at_equilibrium": {"ωB97M-V": "over 800", "PBE0-D3(BJ)": "over 800", "r²SCAN-D4": "over 800", "ωB97M(2)": "over 800", "CCSD(T)": "over 800"}}, "species": [{"species": "CuF", "spin_in_ωB97M-V": "singlet", "spins_relaxed_in_DFT": ["singlet", "triplet"], "in_PBE0-D3(BJ)": {"ligands": [{"ligand": "F", "count": 1, "distances_Å": {"Cu–F": [1.743]}, "summed_bond_order": 0.54, "intrinsic_charge_e": -0.72}], "centre's_charge_e": {"intrinsic": 0.72, "Bader": 0.69}, "dipole_moment_D": 4.99, "highest_filled_level_eV": -7.45, "orbital_gap_eV": 4.41, "zero_point_energy_kJ_per_mol": 3.7, "entropy_at_298_K_J_per_mol_K": 226, "atoms_Å": "Cu 0.000 0.000 0.000; F -1.115 1.086 -0.785"}}, {"species": "Cu", "spin_in_ωB97M-V": "doublet", "spins_relaxed_in_DFT": ["doublet"]}, {"species": "F", "spin_in_ωB97M-V": "doublet"}], "relaxed_again_in_plane_waves": {"method": "From the same search, relaxed in rev-vdW-DF2 with the spin held, and with vibrations by finite differences. Its entropy is harmonic, at 1 bar, with softer modes raised to 50 cm⁻¹.", "species": [{"species": "CuF", "in_rev-vdW-DF2": {"spin": "singlet", "entropy_at_298_K_J_per_mol_K": 226, "wavenumbers_cm⁻¹_(imaginary_as_negative)": "623"}}]}, "notes_on_the_results": {"doubts": ["CCSD(T) is unsure for CuF, whose T1 diagnostic is 0.040.", "The DFT code warned of Cu in CCSD(T) (reference not lowest), so that method's value is less sure."]}, "run_times": ["search over shapes, conformers and spins, with the learned potential OrbMol-v2 (2 atoms): 12 s on 4 vCPUs (Intel Xeon).", "rev-vdW-DF2 relaxations and vibrations in plane waves, in the DFT code (2 atoms): 272 s on 8 vCPUs (AMD EPYC).", "single points in four functionals in plane waves, in the DFT code, 4 runs (1 to 2 atoms): 49 to 82 s each on 8 vCPUs (AMD EPYC).", "PBE0-D3(BJ) relaxations and vibrations, in the DFT code, 3 runs (1 to 2 atoms): 5 to 160 s each on 4 vCPUs (AMD EPYC, Intel Xeon).", "single points in four functionals, with PBE0's charges and bond orders, in the DFT code, 3 runs (1 to 2 atoms): 7 to 190 s each on 4 vCPUs (AMD EPYC, Intel Xeon).", "survey of the ways to fall apart, with the learned potential OrbMol-v2 (2 atoms): 22 s on 4 vCPUs (Intel Xeon).", "CCSD(T) in a triple-zeta basis, and MP2 in a quadruple-zeta one, in the DFT code, 4 runs (1 to 2 atoms): 4 to 20 s each on 4 vCPUs (AMD EPYC, Intel Xeon)."]}